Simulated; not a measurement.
{"formula": "K3PtHS2O6Cl2", "space_group": "Cmc2_1", "property": "band gap", "method": {"name": "HSE06, without phonons or spin–orbit coupling, but for the values that name the coupling", "program": "dft", "known_error": "We have no test on such crystals, and in our tests on nine compounds of Pd, Pt or Ir without moments, none an oxide, fluoride or chloride, HSE06 missed the measured gap by 0.3 eV on average, either way."}, "notes": ["If this gap lies between the filled and the empty d levels of Pt, excitations within that shell can absorb light far below it.", "The change that spin–orbit coupling makes to the gap is from HSE06 made self-consistent with it.", "Coordinates of k are in the reciprocal axes of the conventional cell."], "values": {"band_gap_eV": 4.59, "gap_type": "indirect, but nearly direct", "valence_top_at": "Γ", "conduction_bottom_at": "zone-boundary point k = (1, 0, 0)", "least_direct_gap_eV": 4.61, "least_direct_gap_at": "zone-boundary point k = (1, 0, 0)", "band_gap_with_spin_orbit_eV": 4.46, "least_direct_gap_with_spin_orbit_eV": 4.47}, "structure": {"cell": {"a": 15.078, "b": 10.445, "c": 7.046}, "sites": [["K", "4a", 0, 0.1244, 0], ["K", "8b", 0.2211, 0.3582, 0.1835], ["Pt", "4a", 0, 0.2472, 0.5341], ["H", "4a", 0, 0.4883, 0.7551], ["S", "8b", 0.1093, 0.3505, 0.6858], ["Cl", "8b", 0.1107, 0.1188, 0.3779], ["O", "8b", 0.0789, 0.4836, 0.7488], ["O", "8b", 0.131, 0.2746, 0.8572], ["O", "8b", 0.189, 0.3703, 0.5697]], "relaxed_in": "r²SCAN", "starting_structure": "a measured one from the Crystallography Open Database"}, "ground_state": {"method": "r²SCAN", "program": "dft", "energy_above_hull_meV_per_atom": 46, "band_gap_eV": 3.59, "band_gap_with_spin_orbit_eV": 3.42, "magnetic_order": "none"}, "run_times": {"this_property": ["HSE06 single point with band energies, 2 runs (30 atoms): 39 s (8 k-points, bands at 1 k-point) and 50 s (12 k-points, bands at 3 k-points) on 16 vCPUs (AMD EPYC).", "HSE06+SOC single point with band energies (30 atoms, 8 k-points, bands at 1 k-point): 3.2 min on 32 vCPUs (AMD EPYC).", "Together these used 2.1 vCPU-hours."]}}